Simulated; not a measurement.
{"formula": "ZrO2", "space_group": "P4/n", "property": "lattice thermal conductivity", "of": {"temperature_K": 300}, "method": {"name": "harmonic phonons by finite displacements in r²SCAN", "program": "Our DFT code for the forces and phonopy 4.13 for the interpolation, with our own scripts for the force constants and sums", "known_error": "In our tests of r²SCAN, 11 of 136 crystals with a measured structure had an imaginary mode, and in 7 crystals whose lowest mode was at 20i to 73i cm⁻¹, VASP's lay within 9 cm⁻¹ of it."}, "notes": ["Wavevectors q are in the reciprocal axes of the conventional cell.", "The remaining notes are on the crystal's structure and ground state.", "The gap in r²SCAN is typically 20 to 30% too narrow, by our tests."], "caution": "Some of these results are doubtful; see the notes after them.", "values": {"conductivity_W_per_m_K": null}, "structure": {"origin_choice": 2, "cell": {"a": 8.081, "c": 5.03}, "sites": [["Zr", "2c", 0.25, 0.25, 0.1819], ["Zr", "8g", 0.0751, 0.6177, 0.2458], ["O", "2a", 0.25, 0.75, 0], ["O", "2b", 0.25, 0.75, 0.5], ["O", "8g", 0.0432, 0.1607, 0.9248], ["O", "8g", 0.0462, 0.36, 0.3885]], "relaxed_in": "r²SCAN", "starting_structure": "a calculated one from the Materials Project"}, "ground_state": {"method": "r²SCAN", "program": "our DFT code", "energy_above_hull_meV_per_atom": 48, "magnetic_order": "none"}, "notes_on_the_results": {"notes": ["No conductivity was calculated, since the Boltzmann equation needs every phonon to be real.", "There are imaginary modes at 1 of the 7 wavevectors that were calculated. The lowest calculated mode is 39i cm⁻¹ at q = (1/5, 2/5, 0). It has 60% of its kinetic energy on O and 40% on Zr, and moves the atoms mostly perpendicular to c. O moves furthest. So the crystal would distort at 0 K, unless zero-point motion prevents it. Heat can make such a structure stable, which harmonic phonons can't show.", "The remaining notes are on the crystal's structure and ground state.", "The crystal lies 48 meV per atom above another structure of this formula, a measured one (COD 2300296) in space group P2_1/c."]}, "run_times": {"this_property": ["Our DFT code, r²SCAN single point, 2 runs (30 atoms): 30 s (30 k-points) and 31 s (32 k-points) on 4 vCPUs (Intel Xeon).", "Our DFT code, r²SCAN single point, 129 runs: from 5 s (30 atoms, 32 k-points) to 1.8 min (150 atoms, 6 k-points) on 16 vCPUs, summing to 62 min.", "Our DFT code, r²SCAN DFPT permittivity and Born charges with their ground state (30 atoms, 24 k-points, further k-points of its own for the field's response): 22 s on 16 vCPUs (Intel Xeon).", "phonopy, phonon spectrum and thermal properties from given force constants (30 atoms): 5 s on 4 vCPUs (AMD EPYC).", "phonopy, phonon density of states from given force constants (30 atoms): 3 s on 4 vCPUs (AMD EPYC).", "Together these used 17 vCPU-hours."]}}